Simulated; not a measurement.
{"formula": "Ba2AgInTe5", "space_group": "Cmc2_1", "property": "electric field gradients and quadrupole couplings", "method": {"name": "r²SCAN+rVV10", "program": "dft", "known_error": "In our tests on 74 crystals, 83 quadrupole couplings of various elements lay typically 10% from the measured ones, and within 25% four times in five, though small ones can be far off."}, "notes": ["The gradients are for atoms at rest. Vzz is the tensor's principal value of largest size. A coupling is the size of eQVzz/h, for the isotope's tabulated quadrupole moment Q (Stone, IAEA, INDC(NDS)-0833, 2021). A site's number counts its element's sites in the structure's order.", "Spin–orbit coupling is left out, which can move the gradients at and beside In and Te. In our tests it moved some heavy elements' by next to nothing, and Bi's in Bi₂Se₃ by over half.", "The remaining notes are on the crystal's structure and ground state.", "r²SCAN+rVV10 puts Cu's and Ag's filled d levels too high, so such a compound's gap is typically 0.6 to 1.1 eV too narrow, and can close."], "caution": "Some of these results are doubtful; see the notes after them.", "structure": {"cell": {"a": 4.811, "b": 21.367, "c": 13.002}, "sites": [["Ag", "4a", 0, 0.2466, 0], ["Ba", "4a", 0, 0.0649, 0.3713], ["Ba", "4a", 0, 0.1548, 0.7189], ["In", "4a", 0, 0.4268, 0.5366], ["Te", "4a", 0, 0.0189, 0.1144], ["Te", "4a", 0, 0.2983, 0.5732], ["Te", "4a", 0, 0.318, 0.8092], ["Te", "4a", 0, 0.375, 0.0335], ["Te", "4a", 0, 0.4435, 0.3255]], "relaxed_in": "r²SCAN+rVV10", "starting_structure": "a calculated one from the Alexandria database"}, "values": {"sites": {"Ag": {"Vzz_1e21_V_per_m2": 10.3, "asymmetry": 0.21}, "Ba1": {"Vzz_1e21_V_per_m2": -2.8, "asymmetry": 0.67, "isotope": "137Ba", "quadrupole_coupling_size_MHz": 16.0, "highest_NQR_line_MHz": 8.58}, "Ba2": {"Vzz_1e21_V_per_m2": 2.64, "asymmetry": 0.72, "isotope": "137Ba", "quadrupole_coupling_size_MHz": 15.0, "highest_NQR_line_MHz": 8.13}, "In": {"Vzz_1e21_V_per_m2": -3.53, "asymmetry": 0.67, "Vzz_axis": "at 14° to its shortest bond (to Te)", "isotope": "115In", "quadrupole_coupling_size_MHz": 65.9, "highest_NQR_line_MHz": 10.6}, "Te1": {"Vzz_1e21_V_per_m2": -38.0, "asymmetry": 0.95}, "Te2": {"Vzz_1e21_V_per_m2": -17.2, "asymmetry": 0.59}, "Te3": {"Vzz_1e21_V_per_m2": 92.4, "asymmetry": 0.33}, "Te4": {"Vzz_1e21_V_per_m2": 39.6, "asymmetry": 0.39}, "Te5": {"Vzz_1e21_V_per_m2": 32.0, "asymmetry": 0.18}}}, "ground_state": {"method": "r²SCAN+rVV10", "program": "dft", "energy_above_hull_meV_per_atom": 81, "magnetic_order": "none"}, "notes_on_the_results": {"notes": ["By Löwdin's projections, In's p orbital along the axis of Vzz holds 0.59 electrons, and the two across it 0.58 each on average. These counts move charge from anions to cations, so they compare only between sites with like neighbours, and to about 0.03 electron. In our tests an imbalance of under 0.2 electron followed the gradient poorly.", "Where the asymmetry is near 1, Vzz's sign and axis say little."]}, "run_times": {"this_property": ["r²SCAN+rVV10 single point with electric field gradients (18 atoms, 81 k-points): 31 s on 16 vCPUs (AMD EPYC).", "r²SCAN+rVV10 single point (18 atoms, 81 k-points): 38 s on 16 vCPUs (AMD EPYC).", "Together these used 18 vCPU-minutes."]}}